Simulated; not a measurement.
{"formula": "NaTiVTe4", "space_group": "P1", "property": "relaxed structure and formation energy", "method": {"name": "r²SCAN+rVV10", "program": "dft"}, "notes": ["DFT took every step of the relaxation. No distortion of lower symmetry was looked for, except any that an order of spins or orbitals brings, so the crystal may be unstable against one.", "The values with spin–orbit coupling rest on a further run, with no atom moved and the spins started along c. All the others leave it out.", "The hull is built from a list of measured and predicted phases of these elements, in the same method. Most of those were relaxed by a learned potential and then loosely by DFT, which in a few left the potential's cell as it was.", "In our tests the cohesive energies of 22 transition metals missed by 0.4 eV per atom on average, and a compound carries its elements' errors in proportion.", "The states at the Fermi level are averaged over about 0.1 eV.", "A label such as Na1 counts that element's sites, in the structure's order.", "Our list of phases has no other structure of this formula, so none was compared.", "r²SCAN+rVV10 can give a metal moments that are too large, or that the real one lacks, and can choose the wrong order."], "caution": "Some of these results are doubtful; see the notes after them.", "structure": {"cell": {"a": 6.612, "b": 7.681, "c": 8.169, "alpha": 76.36, "beta": 82.4, "gamma": 90}, "sites": [["Na", "1a", 0, 0, 0], ["Na", "1a", 0.0119, 0.4859, 0.0017], ["Ti", "1a", 0.4058, 0.6193, 0.4983], ["Ti", "1a", 0.4152, 0.1185, 0.4971], ["V", "1a", 0.8671, 0.391, 0.4966], ["V", "1a", 0.8671, 0.8476, 0.4969], ["Te", "1a", 0.0769, 0.1657, 0.3105], ["Te", "1a", 0.0929, 0.6722, 0.2871], ["Te", "1a", 0.1843, 0.8185, 0.6975], ["Te", "1a", 0.185, 0.3193, 0.696], ["Te", "1a", 0.584, 0.4255, 0.2749], ["Te", "1a", 0.5837, 0.9242, 0.2745], ["Te", "1a", 0.678, 0.5613, 0.7274], ["Te", "1a", 0.6943, 0.0657, 0.7101]], "relaxed_in": "r²SCAN+rVV10", "before_relaxation": {"source": "a calculated one, made by putting other elements into a structure from the Materials Project or the Crystallography Open Database and relaxing it with the learned potential PET-OMat", "space_group": "Cm", "cell": {"a": 16.333, "b": 3.81, "c": 6.643, "beta": 97.86}, "sites": [["Na", "2a", 0, 0, 0], ["Ti", "2a", 0.2527, 0, 0.3948], ["V", "2a", 0.7513, 0, 0.8309], ["Te", "2a", 0.1413, 0, 0.6572], ["Te", "2a", 0.3464, 0, 0.0583], ["Te", "2a", 0.6567, 0, 0.1513], ["Te", "2a", 0.8634, 0, 0.5617]]}}, "values": {"formation_energy_eV_per_atom": -0.775, "energy_above_hull_meV_per_atom": 25, "cohesive_energy_eV_per_atom": 3.77, "band_gap_eV": 0.0, "states_at_fermi_level_per_eV_per_atom": 0.33, "unenhanced_sommerfeld_coefficient_mJ_per_K2_per_mol_of_atoms": 0.78, "density_g_per_cm3": 5.26, "volume_Å3_per_atom": 28.53, "magnetic_order": "ferromagnetic", "kind_of_order_is_decided_in_this_method": false, "net_moment_μB_per_formula_unit": 2.24, "formation_energy_with_spin_orbit_eV_per_atom": -0.77, "band_gap_with_spin_orbit_eV": 0.0, "states_at_fermi_level_with_spin_orbit_per_eV_per_atom": 0.34, "dimensions_of_bonding": 3, "is_polar": true, "nearest_neighbours_Å": {"Ti–Te": 2.67, "V–Te": 2.71, "Na–Te": 3.11}, "neighbours": {"Na1 and Na2": "6 Te at 3.11 to 3.32 Å [distorted NaTe₆ trigonal prism]", "Ti1 and Ti2": "6 Te at 2.67 to 2.85 Å [TiTe₆ octahedron, angles 84 to 100°]", "V1 and V2": "6 Te at 2.71 to 2.83 Å [VTe₆ octahedron, angles 84 to 100°]", "Te1 and Te2": "2 V at 2.72 to 2.81 Å, 1 Ti at 2.83 to 2.85 Å and 2 Na at 3.11 to 3.19 Å", "Te3 and Te4": "2 Ti at 2.77 to 2.81 Å, 1 V at 2.80 to 2.81 Å and 2 Na at 3.15 to 3.22 Å", "Te5 and Te6": "1 V at 2.74 to 2.75 Å, 2 Ti at 2.74 to 2.77 Å and 1 Na at 3.27 to 3.32 Å", "Te7 and Te8": "2 V at 2.71 to 2.83 Å, 1 Ti at 2.67 to 2.73 Å and 1 Na at 3.26 to 3.31 Å"}, "shortest_distances_of_other_pairs_Å": {"V–V": 3.51, "Ti–V": 3.52, "Na–Na": 3.74, "Ti–Ti": 3.83, "Na–V": 3.92}, "lowest_mixture_of_other_formulas": [{"formula": "TiTe2", "space_group": "P-3m1", "share_of_atoms": 0.429, "formation_energy_eV_per_atom": -0.83, "structure_is_from": "the Materials Project"}, {"formula": "V3Te4", "space_group": "C2/m", "share_of_atoms": 0.25, "formation_energy_eV_per_atom": -0.595, "structure_is_from": "the Materials Project"}, {"formula": "Na2Te", "space_group": "Fm-3m", "share_of_atoms": 0.214, "formation_energy_eV_per_atom": -1.104, "structure_is_from": "the Materials Project"}, {"formula": "VTe2", "space_group": "Pa-3", "share_of_atoms": 0.107, "formation_energy_eV_per_atom": -0.547, "structure_is_by_analogy": true}], "energy_above_that_mixture_meV_per_atom": 25, "lower_form_from_a_second_start": {"space_group": "Cm", "cell": {"a": 16.346, "b": 3.806, "c": 6.736, "beta": 111.39}, "sites": [["Na", "2a", 0, 0, 0], ["Ti", "2a", 0.2522, 0, 0.2845], ["V", "2a", 0.7485, 0, 0.7219], ["Te", "2a", 0.1333, 0, 0.4806], ["Te", "2a", 0.3487, 0, 0.0074], ["Te", "2a", 0.6515, 0, 0.9887], ["Te", "2a", 0.8683, 0, 0.5187]]}}, "notes_on_the_results": {"notes": ["The crystal's relaxation began in space group Cm with 7 atoms in the primitive cell, and didn't keep that symmetry.", "Through its 6 Te, each Na shares a face with 1 V, edges with 2 Na, 1 Ti and 2 V, and corners with 7 Ti and 2 V. Through its 6 Te, each Ti shares edges with 1 Na, 2 Ti and 4 V, and corners with 7 Na. Through its 6 Te, each V shares a face with 1 Na, edges with 2 Na, 4 Ti and 2 V, and corners with 2 Na.", "Started from a learned potential's guess instead, DFT relaxes the crystal into another form, with space group Cm and 27.87 Å³ per atom, which is 13 meV per atom lower, and which the energy above the hull doesn't count. That form is ferromagnetic, with moments of up to 1.96 μB within atomic spheres.", "Neighbours in that form: Na has 6 Te (2 at 3.14, 2 at 3.15 and 2 at 3.17 Å) [NaTe₆ octahedron, angles 74 to 105°]. Ti has 6 Te at 2.72 to 2.85 Å [TiTe₆ octahedron, angles 82 to 101°]. V has 6 Te at 2.75 to 2.80 Å [VTe₆ octahedron, angles 83 to 99°]. Te1 has 1 Ti at 2.72 Å, 2 V at 2.75 Å and 1 Na at 3.17 Å. Te2 has 2 V at 2.78 Å, 1 Ti at 2.85 Å and 2 Na at 3.14 Å. Te3 has 1 V at 2.80 Å, 2 Ti at 2.81 Å and 2 Na at 3.15 Å. Te4 has 2 Ti at 2.74 Å, 1 V at 2.77 Å and 1 Na at 3.17 Å. The shortest Ti–V distance is 3.53 Å, Na–Na 3.81 Å, Ti–Ti 3.81 Å, V–V 3.81 Å, Na–V 3.85 Å and Na–Ti 3.86 Å.", "The other values and the later notes are of the crystal, and not of that form.", "The formation energy is relative to bcc Na, ω-Ti (lower in r²SCAN+rVV10 than its usual form), bcc V and trigonal Te.", "The magnetic order is undecided, since an order that lay near or below parallel spins in rougher runs has no final run on this structure."], "on_the_method": {"known_error": "On compounds with a large volume per atom in our tests, it missed measured formation enthalpies by 0.06 eV per atom and volumes by 1.7% on average. Its competing phases and elements may have used any of our builds. Put on one zero, their energies agreed within 0.13 meV per atom in nine of ten, but about one magnetic run in fifty ended in another state."}}, "run_times": {"relaxation_and_ground_state": ["The learned potential PET-OMat, first guess at the structure, which DFT may not use (7 atoms): 11 s on 4 vCPUs (AMD EPYC).", "r²SCAN+rVV10 single point, 4 runs (7 atoms): from 24 s (48 k-points, spin-polarised) to 26 s (240 k-points, light settings) on 4 vCPUs (Intel Xeon), summing to 1.7 min.", "r²SCAN+rVV10 single point, 33 runs (spin-polarised): from 7 s (7 atoms, 240 k-points, light settings) to 8.5 min (28 atoms, 160 k-points) on 16 vCPUs, summing to 28 min.", "r²SCAN+rVV10 relaxation, 5 runs (spin-polarised): from 16 s (7 atoms, 200 k-points, 4 steps) to 6.0 min (28 atoms, 60 k-points, 7 steps) on 16 vCPUs, summing to 9.4 min.", "r²SCAN+rVV10 single point with band energies (14 atoms, 240 k-points, bands at 304 k-points, spin-polarised): 99 s on 16 vCPUs (AMD EPYC).", "r²SCAN+rVV10 single point with density of states (14 atoms, 48 k-points, 384-point k-mesh for the density of states, spin-polarised): 64 s on 16 vCPUs (AMD EPYC).", "r²SCAN+rVV10+SOC single point with density of states (14 atoms, 48 k-points, 384-point k-mesh for the density of states): 4.0 min on 16 vCPUs (AMD EPYC).", "Together these used 12 vCPU-hours."]}}